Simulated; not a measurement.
{"formula": "Te3Se4", "space_group": "C2/m", "property": "Seebeck coefficient against doping and temperature", "of": {"carriers": "holes"}, "method": {"name": "Boltzmann equation at a constant relaxation time, on HSE06's bands with spin–orbit coupling, as our own script fitted them to its levels and r²SCAN's", "program": "The DFT code and BoltzTraP2 26.3.1", "known_error": "In our tests on five undoped semimetals at 300 K, it had the wrong sign in two, and missed the measured coefficients by 8 to 79 μV/K, while it gave another, Fe₂VAl, a false gap of about 1 eV. In later tests with the DFT code on ScAs and WSi₂, whose bands overlap by over 1 eV, it had the right signs, and missed their small coefficients by up to 7 μV/K. Our only test on a doped crystal whose bands overlap by over 0.1 eV in r²SCAN was Cu₃SbSe₄, which is really a semiconductor, and there it missed measured coefficients by up to 370 μV/K."}, "notes": ["Each mass is that of one parabolic band with as many holes and the same conductivity or Seebeck coefficient. Those are of the holes alone, and count the undoped crystal's own among them.", "The values without an axis are for grains of all orientations side by side. In so low a symmetry the axes are the conductivity's principal ones, which are found anew at each doping and temperature.", "While one sign of carrier conducts, the coefficient depends on how the relaxation time changes with energy, and not on its length. The second set of values has scattering in proportion to the density of states, which in doped crystals missed measurements by more, nearly always falling short, and sometimes had the wrong sign. Among undoped semimetals it had the measured sign in CoSi, NbP, NbAs, TaAs and ScAs, but on r²SCAN's bands not in Fe₂VAl.", "Doping only moves the Fermi level in the static crystal's bands, which is crude at 10²¹ per cm³. Phonon drag and polarons are left out, and whether the crystal can be so doped or so heated isn't calculated."], "caution": "Some of these results are doubtful; see the notes after them.", "structure": {"cell": {"a": 14.016, "b": 3.779, "c": 8.933, "beta": 116.45}, "sites": [["Te", "2a", 0, 0, 0], ["Te", "4i", 0.2936, 0, 0.3259], ["Se", "4i", 0.1092, 0, 0.45], ["Se", "4i", 0.3418, 0, 0.9466]], "relaxed_in": "r²SCAN+rVV10", "starting_structure": "a calculated one from the Open Quantum Materials Database"}, "values": {"net_doping_per_cm3": [1e+18, 1e+19, 1e+20, 1e+21], "seebeck_coefficient_microvolt_per_K": {"300 K": [1, 1, 0, -7], "600 K": [3, 3, 2, -6], "900 K": [7, 7, 6, 1]}, "seebeck_coefficient_with_scattering_by_density_of_states_microvolt_per_K": {"300 K": [-7, -7, -8, -4], "600 K": [-7, -7, -8, -13], "900 K": [-8, -8, -9, -17]}, "seebeck_coefficient_by_axis_microvolt_per_K": {"best conducting": {"300 K": [0, 0, -1, -8], "600 K": [1, 1, 0, -8], "900 K": [3, 3, 2, -3]}, "second": {"300 K": [5, 5, 4, 1], "600 K": [13, 13, 12, 9], "900 K": [24, 24, 24, 19]}, "third": {"300 K": [-4, -4, -6, -25], "600 K": [-10, -10, -12, -33], "900 K": [-10, -10, -13, -28]}}, "conductivity_over_relaxation_time_1e18_per_ohm_m_s": {"300 K": [98, 98, 98, 92], "600 K": [95, 95, 95, 92], "900 K": [92, 92, 92, 92]}, "conductivity_over_relaxation_time_by_axis_1e18_per_ohm_m_s": {"best conducting": {"300 K": [160, 160, 160, 150], "600 K": [160, 160, 160, 150], "900 K": [150, 150, 150, 150]}, "second": {"300 K": [86, 86, 86, 89], "600 K": [83, 83, 84, 89], "900 K": [80, 80, 81, 88]}, "third": {"300 K": [44, 44, 44, 35], "600 K": [43, 42, 42, 35], "900 K": [41, 41, 41, 36]}}, "undoped_seebeck_coefficient_microvolt_per_K": {"300 K": 1, "600 K": 3, "900 K": 7}, "undoped_seebeck_coefficient_with_scattering_by_density_of_states_microvolt_per_K": {"300 K": -7, "600 K": -7, "900 K": -8}, "undoped_seebeck_coefficient_by_axis_microvolt_per_K": {"best conducting": {"300 K": 0, "600 K": 1, "900 K": 3}, "second": {"300 K": 5, "600 K": 13, "900 K": 24}, "third": {"300 K": -4, "600 K": -10, "900 K": -10}}, "undoped_conductivity_over_relaxation_time_1e18_per_ohm_m_s": {"300 K": 98, "600 K": 95, "900 K": 92}, "undoped_conductivity_over_relaxation_time_by_axis_1e18_per_ohm_m_s": {"best conducting": {"300 K": 160, "600 K": 160, "900 K": 150}, "second": {"300 K": 86, "600 K": 83, "900 K": 80}, "third": {"300 K": 44, "600 K": 43, "900 K": 41}}, "undoped_carriers_of_each_sign_per_cm3": {"300 K": 1e+21, "600 K": 1e+21, "900 K": 1.1e+21}, "fermi_level_below_the_valence_band_top_eV": {"300 K": [0.42, 0.43, 0.44, 0.54], "600 K": [0.42, 0.42, 0.43, 0.54], "900 K": [0.42, 0.42, 0.43, 0.53]}, "conductivity_mass_in_electron_masses": {"300 K": [0.63, 0.63, 0.64, 0.73], "600 K": [0.65, 0.65, 0.66, 0.75], "900 K": [0.68, 0.68, 0.69, 0.78]}, "seebeck_mass_in_electron_masses": {"300 K": [0.59, 0.59, 0.57, 0.51], "600 K": [0.63, 0.63, 0.62, 0.63], "900 K": [0.69, 0.69, 0.68, 0.72]}, "highest_power_factor_over_relaxation_time_1e10_W_per_m_K2_s": {"300 K": 0.0084, "600 K": 0.084, "900 K": 0.51}, "doping_at_that_power_factor_per_cm3": {"300 K": 1e+17, "600 K": 1e+17, "900 K": 1e+17}, "seebeck_coefficient_at_that_power_factor_microvolt_per_K": {"300 K": 1, "600 K": 3, "900 K": 7}, "overlap_of_these_bands_eV": 0.8}, "ground_state": {"method": "r²SCAN+rVV10", "program": "dft", "energy_above_hull_meV_per_atom": 127, "magnetic_order": "none"}, "notes_on_the_results": {"notes": ["The bands are r²SCAN's, corrected by a fit to HSE06's own levels at 53 k-points. Near the edges the fit misses a point that is left out of it by about 9 meV, on average.", "The bands have an overlap of 0.80 eV, against an overlap of 0.69 eV in r²SCAN with spin–orbit coupling. A narrow gap or an overlap can change much with the method, and these results with it. HSE06 was made self-consistent on a thin k-mesh, which can widen a narrow gap by about 0.05 eV.", "Within 0.3 eV of their top, the valence bands have maxima at a point near k = (0, 0.07, 0) (2 valleys). Here k is in the reciprocal axes of the conventional cell. Valleys with a barrier of under 15 meV between them count as one.", "BoltzTraP2 interpolated the bands from 630 k-points that symmetry leaves distinct, and misses further points in and around the overlap by about 4 meV.", "If the real crystal has a gap, even HSE06 may leave it too narrow or closed, since the structure was relaxed without one, which can move the bonds that set it.", "The undoped crystal's own electrons and holes change the coefficient by 10 μV/K or more up to 10²¹ per cm³ at 300 K, up to 10²¹ at 600 K and up to 10²¹ at 900 K, and the second set's often at heavier doping and lower temperature too. Those values, of which some even have their sign reversed, hang on the overlap, and on giving electrons and holes the same relaxation time.", "The undoped values hang on the overlap, and the coefficient above all on the assumption that electrons and holes have the same relaxation time. At 300, 600 and 900 K the two sets disagree even in its sign, so the bands alone don't settle it.", "The highest power factor is sought among the dopings of 10¹⁷ to 10²¹ per cm³ that give the coefficient the carriers' own sign, and leave the Fermi level within 0.5 eV of the overlap. At 300, 600 and 900 K it is still rising at one of those limits. At 300, 600 and 900 K its coefficient is under 100 μV/K in size, so the carriers' own conduction of heat would leave a poor thermoelectric.", "The remaining notes are on the crystal's structure and ground state.", "The crystal's relaxation moved far from the starting structure."]}, "run_times": {"this_property": ["r²SCAN single point (7 atoms, 48 k-points): 9 s on 4 vCPUs (AMD EPYC).", "r²SCAN single point (7 atoms, 432 k-points): 11 s on 16 vCPUs (AMD EPYC).", "r²SCAN single point with band energies (7 atoms, 225 k-points, bands at 315 k-points): 16 s on 16 vCPUs (AMD EPYC).", "r²SCAN single point with band energies, 2 runs (7 atoms, 225 k-points): 19 s (bands at 30 k-points) and 20 s (bands at 24 k-points) on 4 vCPUs (AMD EPYC).", "r²SCAN+SOC single point with band energies, 12 runs (7 atoms, 240 k-points): from 19 s (bands at 11 k-points) to 40 s (bands at 100 k-points) on 16 vCPUs (AMD EPYC), summing to 5.5 min.", "Gaussian-process model of a hybrid's correction to the bands, 4 runs: 1 to 2 s each on 4 vCPUs (Intel Xeon), summing to 7 s.", "HSE06+SOC single point with band energies, 3 runs (7 atoms, 24 k-points, light settings): from 79 s (bands at 12 k-points) to 1.7 min (bands at 18 k-points) on 16 vCPUs (AMD EPYC), summing to 4.5 min.", "BoltzTraP2, band interpolation and Boltzmann transport (7 atoms, 8 bands, 630 irreducible k-points): 32 s on 4 vCPUs (Intel Xeon).", "BoltzTraP2, band interpolation and search for valleys (7 atoms, 8 bands, 630 irreducible k-points): 24 s on 4 vCPUs (Intel Xeon).", "Together these used 2.9 vCPU-hours."]}}